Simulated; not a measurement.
{"formula": "Na5SiAs3", "space_group": "P2_1/c", "property": "orbital make-up of the electronic states", "method": {"name": "r²SCAN, with Löwdin's projections of the states", "program": "our DFT code", "known_error": "In our tests on 61 crystals, our DFT code and VASP agreed within 0.05 eV on a centre and 1 point on a share nine times in ten, but another choice of orbitals often changes a share by 10 to 60% of itself, and typically moves a centre by 0.1 eV, or by 0.3 for an early metal's d and 0.7 for a metal's p."}, "notes": ["Our DFT code projects the states on free atoms' orbitals, made orthogonal by Löwdin's method, and our own script averages over energy, so counts and shares are approximate.", "A shell's centre is the mean energy of the middle 80% of its filled states, over all its element's atoms, and its marks are the means around their 10% and 90% points. Its count includes its share of the bonds, so a formally empty shell has one too.", "Energies are from the valence-band top, and states are counted down to −17 eV. A shell may have gaps between its marks, so its centre is a mean and needn't be a level. Weight in a distant band can pull a mark far out, and the centre too.", "The shares of the highest filled and the lowest empty state are means over any states that are degenerate with them. Those within 0.3 eV can differ, since a flatter band nearby can outweigh that state.", "The remaining notes are on the crystal's structure and ground state.", "The gap in r²SCAN is typically 20 to 30% too narrow, by our tests."], "caution": "Some of these results are doubtful; see the notes after them.", "structure": {"cell": {"a": 8.153, "b": 7.475, "c": 15.724, "beta": 121.57}, "sites": [["Na", "4e", 0.0037, 0.1633, 0.081], ["Na", "4e", 0.0717, 0.0054, 0.7571], ["Na", "4e", 0.2639, 0.5161, 0.0875], ["Na", "4e", 0.318, 0.6521, 0.7418], ["Na", "4e", 0.4174, 0.0299, 0.0825], ["Si", "4e", 0.343, 0.1406, 0.4149], ["As", "4e", 0.0778, 0.2392, 0.9197], ["As", "4e", 0.347, 0.6848, 0.934], ["As", "4e", 0.3561, 0.2338, 0.275]], "relaxed_in": "r²SCAN", "starting_structure": "a measured one from the Crystallography Open Database"}, "values": {"filled_shells": {"Si 3p": {"electrons_per_atom": 2.5, "centre_eV": null, "lower_mark_eV": null, "upper_mark_eV": -1.9}, "As 4s": {"electrons_per_atom": 1.7, "centre_eV": -9.73, "lower_mark_eV": -11.5, "upper_mark_eV": -5.1}, "As 4p": {"electrons_per_atom": 4.4, "centre_eV": -1.59, "lower_mark_eV": -4.3, "upper_mark_eV": -0.3}}, "shares_within_0.3_eV_of_the_valence_band_top_percent": {"As 4p": 95, "the rest": 5}, "shares_within_0.3_eV_of_the_conduction_band_bottom_percent": {"As 4p": 31, "Si 3p": 9, "As 4s": 3, "the rest": 57}, "shares_of_the_highest_filled_state_percent": {"As 4p": 97, "the rest": 3}, "shares_of_the_lowest_empty_state_percent": {"As 4p": 24, "Si 3p": 10, "As 4s": 4, "the rest": 61}}, "ground_state": {"method": "r²SCAN", "program": "our DFT code", "energy_above_hull_meV_per_atom": 0, "magnetic_order": "none"}, "notes_on_the_results": {"notes": ["Part of Si 3p lies far down, among the s bands, which pull its lower mark down to −10.2 eV, and can pull its centre too, which comes out at −4.69 eV, so neither is given as a value.", "The rest of the states lies in shells that aren't named, such as most elements' outer s, or in no orbital, as between the atoms. At the conduction-band bottom it is so large that the named shells are a poor description. Most metals' empty p shells aren't projected on, so their neighbours' counts and shares take in part of that weight."]}, "run_times": {"this_property": ["Our DFT code, r²SCAN single point with density of states (36 atoms, 36 k-points, 280-point k-mesh for the density of states): 4.7 min on 16 vCPUs (AMD EPYC)."]}}